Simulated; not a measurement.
{"formula": "Pt2SbS6", "space_group": "C2/m", "property": "one free layer's structure and bands, and the energy to peel it off the crystal", "method": {"name": "r²SCAN+rVV10", "program": "dft", "known_error": "In our tests its exfoliation energies lay within the wide scatter of measurements for three crystals and 35% under the one measurement for a fourth, and of gapless layers only graphene has been compared, whose work function it put 0.3 eV too low."}, "notes": ["The layer's values leave out spin–orbit coupling.", "The shortest contact between the crystal's layers is S–S.", "The layer was relaxed with about 14 Å of vacuum between its images, keeping its symmetry, and wasn't tested for distortions or unstable vibrations. Its cell is converged to about 0.3% by its stress, with any steps made between relaxations in fixed cells.", "The space group and the ground state are the bulk crystal's, as are the sizes of the errors in the later notes, though their warnings about the method hold for the layer too."], "values": {"exfoliation_energy_meV_per_Å2": 20.5, "exfoliation_energy_meV_per_atom": 76, "layer_band_gap_eV": 0.0, "layer_states_at_fermi_level_per_eV_per_atom": 0.32, "layer_work_function_eV": 4.99, "layer_magnetic_order": "none", "layer_thickness_between_outermost_nuclei_Å": 2.94, "layer_strain_when_freed_percent": {"least": -0.7, "greatest": -0.3}, "layer_spacing_in_the_crystal_Å": 5.61, "shortest_contact_between_layers_Å": 3.47}, "structure": {"free_layer": {"layer_group_in_its_standard_setting": "c2/m11", "cell": {"a": 3.554, "b": 9.454, "gamma": 100.83}, "columns": ["element", "x", "y", "height_Å"], "atoms": [["Pt", 0.3311, 0.6622, -0.016], ["Pt", 0.6689, 0.3378, 0.016], ["Sb", 0.0, 0.0, 0.0], ["S", 0.4343, 0.8686, -1.468], ["S", 0.1213, 0.2426, -1.34], ["S", 0.7768, 0.5535, -1.253], ["S", 0.2232, 0.4465, 1.253], ["S", 0.8787, 0.7574, 1.34], ["S", 0.5657, 0.1314, 1.468]], "relaxed_in": "r²SCAN+rVV10"}, "bulk_crystal": {"cell": {"a": 11.386, "b": 3.563, "c": 10.064, "beta": 113.82}, "sites": [["Pt", "4i", 0.3299, 0, 0.6618], ["Sb", "2a", 0, 0, 0], ["S", "4i", 0.0153, 0, 0.2683], ["S", "4i", 0.3225, 0, 0.4224], ["S", "4i", 0.3174, 0, 0.8939]], "relaxed_in": "r²SCAN+rVV10", "starting_structure": "a calculated one from the Alexandria database"}}, "ground_state": {"method": "r²SCAN+rVV10", "program": "dft", "energy_above_hull_meV_per_atom": 50, "magnetic_order": "none"}, "run_times": {"this_property": ["r²SCAN+rVV10 single point, 11 runs (9 atoms): from 10 s (96 k-points, cell with vacuum) to 41 s (1,152 k-points) on 16 vCPUs (AMD EPYC), summing to 4.6 min.", "r²SCAN+rVV10 relaxation in a fixed cell, 4 runs (9 atoms, 96 k-points, cell with vacuum, 5 steps): 17 to 27 s each on 16 vCPUs (AMD EPYC), summing to 81 s.", "r²SCAN+rVV10 single point with band energies (9 atoms, 96 k-points, bands at 114 k-points, cell with vacuum): 14 s on 16 vCPUs (AMD EPYC).", "Together these used 99 vCPU-minutes."]}}